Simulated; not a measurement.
{"formula": "NiIr3", "space_group": "I4/mmm", "property": "electric field gradients and quadrupole couplings", "method": {"name": "r²SCAN", "program": "our DFT code", "known_error": "These runs use our DFT code's usual PAW data, as the ground state did."}, "notes": ["The gradients are for atoms at rest. Vzz is the tensor's principal value of largest size. A coupling is the size of eQVzz/h, for the isotope's tabulated quadrupole moment Q (Stone, IAEA, INDC(NDS)-0833, 2021). A site's number counts its element's sites in the structure's order.", "Spin–orbit coupling is left out, which can move the gradients at and beside Ir. In our tests it moved some heavy elements' by next to nothing, and Bi's in Bi₂Se₃ by over half.", "The gradients are those of the magnetic state, whose order, uneven filling of the orbitals or slight distortion can give a site a gradient or an asymmetry that the structure's symmetry forbids. Where it makes a site's atoms differ, the largest is given. An NQR line leaves out the hyperfine field of that order, which would split it.", "The remaining notes are on the crystal's structure and ground state.", "r²SCAN can give a metal moments that are too large, or that the real one lacks, and can choose the wrong order."], "caution": "Some of these results are doubtful; see the notes after them.", "structure": {"cell": {"a": 3.771, "c": 15.174}, "sites": [["Ni", "4e", 0, 0, 0.1224], ["Ir", "4c", 0, 0.5, 0], ["Ir", "4d", 0, 0.5, 0.25], ["Ir", "4e", 0, 0, 0.3735]], "relaxed_in": "r²SCAN", "starting_structure": "a calculated one from the Alexandria database"}, "values": {"sites": {"Ni": {"Vzz_1e21_V_per_m2": -0.65, "asymmetry": 0.0, "isotope": "61Ni", "quadrupole_coupling_size_MHz": 2.56, "highest_NQR_line_MHz": 1.28}, "Ir1": {"Vzz_1e21_V_per_m2": -5.42, "asymmetry": 0.36, "Vzz_axis": "at right angles to c", "isotope": "191Ir", "quadrupole_coupling_size_MHz": 107, "highest_NQR_line_MHz": 54.6}, "Ir2": {"Vzz_1e21_V_per_m2": 3.97, "asymmetry": 0.0, "Vzz_axis": "along c", "isotope": "191Ir", "quadrupole_coupling_size_MHz": 78.2, "highest_NQR_line_MHz": 39.1}, "Ir3": {"Vzz_1e21_V_per_m2": -8.22, "asymmetry": 0.0, "Vzz_axis": "along c", "isotope": "191Ir", "quadrupole_coupling_size_MHz": 162, "highest_NQR_line_MHz": 81.1}}}, "ground_state": {"method": "r²SCAN", "program": "our DFT code", "energy_above_hull_meV_per_atom": 58, "magnetic_order": "ferromagnetic"}, "notes_on_the_results": {"notes": ["By Löwdin's projections in our DFT code, Ir1's d orbitals hold 7.92 electrons, and dxy + dx²−y² − (dxz + dyz)/2 − dz² is +0.07, with z along the axis of Vzz; Ir2's d orbitals hold 7.92 electrons, and dxy + dx²−y² − (dxz + dyz)/2 − dz² is −0.03, with z along the axis of Vzz; Ir3's d orbitals hold 7.90 electrons, and dxy + dx²−y² − (dxz + dyz)/2 − dz² is +0.06, with z along the axis of Vzz. These counts move charge from anions to cations, so they compare only between sites with like neighbours, and to about 0.03 electron. A positive imbalance makes Vzz more positive, but uneven p orbitals, which aren't counted, often outweigh it.", "The gradient at Ir1, Ir2 and Ir3 is less sure than the known error says.", "The gradient at Ni is less sure than the known error says. In our repeats of gradients over 0.3 × 10²¹ V/m² that passed our other checks, our DFT code's and VASP's sizes differed by over a quarter at 17 of 48 sites of Ni, against 4% of the sites of most other elements.", "At Ni, a coarser mesh of k-points may change the gradient by up to a quarter, or by 0.04 × 10²¹ V/m² where it is small.", "The remaining notes are on the crystal's structure and ground state.", "Another structure of this formula, one from the Materials Project in space group I4/mmm too but with its atoms arranged differently, lies 39 meV per atom below the crystal."]}, "run_times": {"this_property": ["Our DFT code, r²SCAN single point with electric field gradients (8 atoms, 3,888 k-points, spin-polarised): 38 s on 16 vCPUs (Intel Xeon).", "Our DFT code, r²SCAN single point with electric field gradients on a coarser k-mesh as a check (8 atoms, 1,728 k-points, spin-polarised): 3.4 min on 4 vCPUs (Intel Xeon).", "Our DFT code, r²SCAN single point (8 atoms, 784 k-points, spin-polarised): 94 s on 4 vCPUs (Intel Xeon).", "Together these used 30 vCPU-minutes."]}}